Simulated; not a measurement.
{"property": "core-level binding energies and their shifts (XPS)", "surface": "α-cristobalite SiO₂(101) with 4.9 single silanols per nm²", "species": "HMe-amd (N,N'-dimethylacetamidine), after a reaction on the surface. It has become C4H11N2 (with H from the slab, with no bond to the surface). Within the slab 1 O–H bond opened.", "structure_from": "r²SCAN+rVV10 in our DFT code relaxed it, after a search with a learned potential. That search was for the whole adsorbate and met this product on the way, so other products may lie lower, and the barrier to it wasn't calculated. In that functional it lies at -1.35 eV from the clean slab and the free adsorbate.", "series": ["Core levels of the products of the adsorption of HMe-amd on the metals, nitrides and oxides that meet in selective deposition, changing the surface"], "slab": "The slab was cut from the bulk crystal, with two sheets of tetrahedra. Its lowest layers are held at the bulk's places, and their cut bonds are capped with H. Its top was annealed with the learned potential PET-MAD-S 1.6, and r²SCAN+rVV10 then chose among several forms. Here its cell has 64 O, 32 Si, 26 H, 4 C and 2 N in all, on 1.63 nm², which makes 0.61 of the added species per nm².", "definition": "A binding energy is the energy that takes one electron out of that atom's core shell, with the other electrons relaxed and the nuclei held, as in the main line of an X-ray photoelectron spectrum (XPS). It counts from the clean face's vacuum level, with the substrate's own lines held where they are on the clean face, as spectra are aligned in practice. A measured spectrum counts from the sample's Fermi level, and so lies several eV lower, so it's the distances between the lines here, the substrate's included, that compare with one. A shift is this line less the other, so that a positive one is a higher binding energy. Its initial-state part is the change in the depth of the shell's Kohn–Sham level without a hole, and its final-state part is the rest, which is negative where the hole is better screened. Satellites, multiplets and vibrations are left out.", "method": "Plane-wave PAW DFT in VASP 6.6.1, in r²SCAN, HSE06 and PBEsol, all on that one structure, with a cutoff of 450 eV, real-space projectors, Gaussian smearing of 0.05 eV, the Γ point, and the Coulomb kernel cut off across the vacuum. The PAW files are O, Si_GW, H, C and N_GW. Each energy is the difference of two self-consistent total energies, with and without the hole (ΔSCF). The hole is spherical and has no spin, and the rest of the core is frozen. The runs have no spin. The electron leaves the slab. Our own classical correction turns the thin slab, with a hole in every cell, into a thick solid with one hole. It treats the hole as a charge in a layered dielectric (after Komsa and Pasquarello, Phys. Rev. Lett. 110, 095505, 2013), whose permittivity is the slab's own answer to a field in r²SCAN. With a hole the bands' fillings are held, with few or no empty bands, so VASP's warnings of too few bands and of their order are expected. The energy is minimised until a step gains under 3 meV, or for at most 16 steps (twice, if those still gain over 30), in PBEsol from the ground state's orbitals, and then in each other functional from the last one's. That aims at the state which grows out of the ground state, though where the hole pulls an empty level down, electrons can drift into it. Charges are Bader's, from critic2, and count the hole's own. They're only a rough guide to a shift, since a hole makes its atom's basin swell, and the border between two atoms of one element moves easily. So a species' gain of Bader electrons overstates what the hole draws from the slab, most of all where its atom is bonded to the surface. A bond here is a distance within about 0.4 Å of the sum of two covalent radii.", "scale": "The calculation gives only differences, so each functional is made to match one measured line of each element, which no shift depends on: N 1s at 405.52 eV in NH3 gas (as given by Jana and Herbert, 2023); C 1s at 290.84 eV in CH4 gas (as given by Wang and Chong, 2025); O 1s at 539.9 eV in H2O gas (as given by Ozaki et al., 2016); Si 2p3/2 at 107.1 eV in SiH4 gas (our estimate from the 107.3 eV that Ozaki et al., 2016 give for Si 2p, which we take for the doublet's centre).", "known_errors": "Our lab check was on OH, water and small molecules on oxides, half of them on TiO₂. r²SCAN missed 14 measured shifts between two lines of one element in one sample by 0.30 eV on average, or 11% of their mean size (HSE06 by 0.31 eV and PBEsol by 0.29 eV), and by 1.1 at most, and had the right sign in 14 of the 14 of 0.2 eV or more. It missed 4 distances between lines of unlike elements by 0.34 eV on average, or 0.16% (HSE06 by 0.26 eV and PBEsol by 0.53 eV), and by 0.5 at most. That met our own marks. It had no case like this one, with such a species on this sort of substrate, so these values' errors may be larger. On the molecules by which we chose the PAW files, r²SCAN's shifts differed on average from those of all-electron PySCF, whose whole core relaxes, by 0.04 eV for N (1%; 8 molecules; 0.02 eV in the final-state part alone), 0.05 eV for C (1%; 10 molecules; 0.03 eV in the final-state part alone), 0.03 eV for O (2%; 8 molecules; 0.05 eV in the final-state part alone) and 0.18 eV for Si (7%; 6 molecules; 0.11 eV in the final-state part alone). In tests on a few insulators and semiconductors, a line moved by 0.03 eV on average and 0.16 at most with the holes twice as far apart, at the same coverage (21 holes, in PBEsol); by 0.03 eV on average and 0.10 at most with a thicker slab (9 holes, in PBEsol); by 0.01 eV on average and 0.08 at most with a finer k-mesh (15 holes, in PBEsol); by 0.03 eV on average and 0.13 at most with a cutoff of 600 eV and exact projectors (9 holes, in r²SCAN). Between our thin slabs of one compound, the distance of the substrate's own lines from each other varies by up to about 0.4 eV (0.7 in SrTiO₃). No shift of a surface species from a free molecule was checked against measurements, and such a one also has the error of the face's vacuum level. The lines are for this coverage, and include the field of the species in the other cells. In three PBEsol tests outside metals, a quarter of the coverage moved a line by 0.14 to 0.37 eV, or 14 to 27% of the species' change to the vacuum level. A line also depends on its structure: bonds 0.02 Å shorter moved one molecule's Hf 4f by 0.22 eV.", "substrate": {"about": "Its own lines are of a hole on one atom near the clean slab's middle, which is only 4 Å under its outermost atoms, moved by their initial-state shifts to the mean of that element's atoms there.", "binding_energy_eV": {"Si 2p3/2": {"r²SCAN": 108.64, "HSE06": 108.69, "PBEsol": 108.4}, "O 1s": {"r²SCAN": 537.97, "HSE06": 537.95, "PBEsol": 537.94}}, "electronic_permittivity_in_the_slab's_middle_in_r²SCAN": 2.2, "change_of_the_vacuum_level_from_the_clean_face's_in_r²SCAN_eV": -0.83}, "lines": [{"line": "N 1s", "atom": "N1", "which_is": "N in C4H11N2 (which has no bond to the surface), bonded to H and 2 C", "atoms_like_it_with_itself": 1, "bond_lengths_ang": {"H": [1.07], "C": [1.32, 1.46]}, "hydrogen_bonds": ["donated to O, 1.62 Å from the H"], "height_over_the_clean_face's_outermost_heavy_atom_ang": 1.4, "binding_energy_eV": {"r²SCAN": 405.8, "HSE06": 405.86, "PBEsol": 405.8}, "shifts": [{"from": "free HMe-amd's N bonded to H and 2 C", "eV": {"r²SCAN": 0.66, "HSE06": 0.72, "PBEsol": 0.59}, "initial-state_part_in_r²SCAN_eV": 1.62, "final-state_part_in_r²SCAN_eV": -0.96}], "in_r²SCAN": {"bader_charge_without_and_with_the_hole_e": [-1.36, -1.28], "species'_gain_of_bader_electrons_with_the_hole": 0.11, "correction_for_the_hole's_images_already_included_eV": 2.19}}, {"line": "N 1s", "atom": "N2", "which_is": "N in C4H11N2 (which has no bond to the surface), bonded to H and 2 C", "atoms_like_it_with_itself": 1, "bond_lengths_ang": {"H": [1.01], "C": [1.32, 1.45]}, "hydrogen_bonds": ["donated to O, 2.20 Å from the H"], "height_over_the_clean_face's_outermost_heavy_atom_ang": 1.3, "binding_energy_eV": {"r²SCAN": 406.34, "HSE06": 406.38, "PBEsol": 406.31}, "shifts": [{"from": "free HMe-amd's N bonded to H and 2 C", "eV": {"r²SCAN": 1.2, "HSE06": 1.25, "PBEsol": 1.1}, "initial-state_part_in_r²SCAN_eV": 2.02, "final-state_part_in_r²SCAN_eV": -0.82}], "in_r²SCAN": {"bader_charge_without_and_with_the_hole_e": [-1.35, -1.27], "species'_gain_of_bader_electrons_with_the_hole": 0.1, "correction_for_the_hole's_images_already_included_eV": 2.19}}, {"line": "C 1s", "atom": "C3", "which_is": "C in C4H11N2 (which has no bond to the surface), bonded to 3 H and N", "atoms_like_it_with_itself": 2, "bond_lengths_ang": {"H": [1.09, 1.09, 1.09], "N": [1.45]}, "height_over_the_clean_face's_outermost_heavy_atom_ang": 1.2, "binding_energy_eV": {"r²SCAN": 292.04, "HSE06": 292.07, "PBEsol": 291.94}, "shifts": [{"from": "free HMe-amd's C bonded to 3 H and N (the mean of 2 such atoms, at 291.14 eV in r²SCAN, which lie from 290.86 to 291.43)", "eV": {"r²SCAN": 0.9, "HSE06": 0.91, "PBEsol": 0.8}, "initial-state_part_in_r²SCAN_eV": 1.62, "final-state_part_in_r²SCAN_eV": -0.72}], "in_r²SCAN": {"bader_charge_without_and_with_the_hole_e": [0.36, -0.76], "species'_gain_of_bader_electrons_with_the_hole": 0.08, "correction_for_the_hole's_images_already_included_eV": 2.18}}, {"line": "C 1s", "atom": "C4", "which_is": "C in C4H11N2 (which has no bond to the surface), bonded to 2 N and C", "atoms_like_it_with_itself": 1, "bond_lengths_ang": {"N": [1.32, 1.32], "C": [1.49]}, "height_over_the_clean_face's_outermost_heavy_atom_ang": 1.5, "doubt": "Its energy was slow to settle, probably as electrons drifted into a level that the hole pulls down. So every functional's value may include some or all of that transfer, and a measured line may be split, or lie higher. ", "binding_energy_eV": {"r²SCAN": 293.81, "HSE06": 294.07, "PBEsol": 293.65}, "shifts": [{"from": "free HMe-amd's C bonded to 2 N and C", "eV": {"r²SCAN": 1.75, "HSE06": 1.85, "PBEsol": 1.61}, "initial-state_part_in_r²SCAN_eV": 2.52, "final-state_part_in_r²SCAN_eV": -0.77}], "in_r²SCAN": {"bader_charge_without_and_with_the_hole_e": [1.26, -0.14], "species'_gain_of_bader_electrons_with_the_hole": 0.13, "correction_for_the_hole's_images_already_included_eV": 2.2}}, {"line": "C 1s", "atom": "C5", "which_is": "C in C4H11N2 (which has no bond to the surface), bonded to 3 H and C", "atoms_like_it_with_itself": 1, "bond_lengths_ang": {"H": [1.09, 1.09, 1.09], "C": [1.49]}, "height_over_the_clean_face's_outermost_heavy_atom_ang": 1.8, "binding_energy_eV": {"r²SCAN": 291.64, "HSE06": 291.71, "PBEsol": 291.55}, "shifts": [{"from": "free HMe-amd's C bonded to 3 H and C", "eV": {"r²SCAN": 0.73, "HSE06": 0.76, "PBEsol": 0.64}, "initial-state_part_in_r²SCAN_eV": 1.36, "final-state_part_in_r²SCAN_eV": -0.63}], "in_r²SCAN": {"bader_charge_without_and_with_the_hole_e": [0.02, -1.14], "species'_gain_of_bader_electrons_with_the_hole": 0.08, "correction_for_the_hole's_images_already_included_eV": 2.24}}, {"line": "O 1s", "atom": "O6", "which_is": "surface O bonded to Si", "atoms_like_it_with_itself": 1, "bond_lengths_ang": {"Si": [1.58]}, "hydrogen_bonds": ["accepted from O, 2.09 Å from the H", "accepted from O, 2.14 Å from the H", "accepted from N, 1.62 Å from the H"], "height_over_the_clean_face's_outermost_heavy_atom_ang": -0.3, "binding_energy_eV": {"r²SCAN": 535.5, "HSE06": 535.43, "PBEsol": 535.64}, "shifts": [{"from": "the substrate's own line", "eV": {"r²SCAN": -2.48, "HSE06": -2.52, "PBEsol": -2.3}, "initial-state_part_in_r²SCAN_eV": -1.8, "final-state_part_in_r²SCAN_eV": -0.68}], "in_r²SCAN": {"bader_charge_without_and_with_the_hole_e": [-1.54, -0.86], "correction_for_the_hole's_images_already_included_eV": 2.02}}], "agreement_of_the_functionals": {"shifts_whose_sign_they_agree_on": 6, "shifts_whose_sign_they_disagree_on": 0, "their_mean_span": "0.16 eV, or 13% of the shifts' mean size"}, "clean_face's_top_atoms'_binding_energies_in_r²SCAN_eV": ["O bonded to H and Si, 0.3 Å deep: 538.52", "O bonded to 2 Si, 1.3 Å deep: 538.13", "O bonded to 2 Si, 1.9 Å deep: 538.04", "O bonded to 2 Si, 2.9 Å deep: 537.98"], "structure": {"about": "In Å, with z along the outward normal. The atoms with lines are numbered, and the rest of the species and the slab's nearest atoms follow.", "cell_ang": [[12.857, 0.0, 0.0], [-2.052, 12.692, 0.0], [0.0, 0.0, 22.0]], "atoms": ["N1 0.00 0.00 0.00", "N2 -2.26 0.40 -0.07", "C3 -2.13 1.83 -0.23", "C4 -1.24 -0.43 0.09", "C5 -1.54 -1.85 0.42", "O6 0.82 1.83 -1.73", "H 0.23 0.88 -0.56", "C 1.15 -0.87 0.22", "H 2.04 -0.25 0.13", "H 1.12 -1.30 1.22", "H 1.20 -1.67 -0.52", "H -0.88 -2.54 -0.09", "H -1.42 -2.00 1.50", "H -2.57 -2.09 0.16", "H -3.17 -0.02 -0.21", "H -1.51 2.09 -1.09", "H -1.66 2.26 0.66", "H -3.12 2.26 -0.36", "Si 0.56 1.10 -3.11", "H 2.88 1.88 -1.34", "H 0.51 3.93 -1.49", "O -4.80 -1.04 -1.27", "O -1.37 -4.51 -1.43", "O -2.36 2.86 -3.43", "O 0.13 -2.68 -2.70", "O 1.08 2.03 -4.36", "O -3.54 0.56 -2.77", "O 1.33 -0.35 -3.23", "O -1.00 0.67 -3.42", "H 4.19 -0.60 -1.57", "H -2.01 4.84 -1.50", "Si -2.45 1.27 -3.73", "O -2.94 4.84 -1.76", "H -5.53 -1.63 -1.04", "Si -1.09 -3.72 -2.84", "O 3.85 1.88 -1.44", "Si -4.78 -0.47 -2.80", "O 0.22 4.86 -1.49", "Si 1.18 -1.89 -3.68", "O 3.00 3.56 -3.25", "H -1.11 -5.43 -1.39", "O 4.36 -1.54 -1.68"]}, "run_times": ["the ground state of a slab in VASP, in PBEsol and then r²SCAN and then HSE06, with its answer to a field (128 atoms): 1,458 s on 16 vCPUs (AMD EPYC).", "a core hole of a slab in VASP, in PBEsol and then r²SCAN and then HSE06, 6 runs (128 atoms): 566 to 1,263 s each on 16 vCPUs (AMD EPYC, Intel Xeon)."]}